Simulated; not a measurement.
{"formula": "C4H2Cl2N2", "space_group": "P2_1/c", "property": "relaxed structure and formation energy", "method": {"name": "r²SCAN+rVV10", "program": "dft", "known_error": "On molecular and organic crystals with hydrogen in our tests, none with a Hubbard U, it put 14 formation energies 0.1 eV per atom below their measured enthalpies, and made volumes 5% too small, on average. Its competing phases and elements may have used any of our builds. Put on one zero, their energies agreed within 0.13 meV per atom in nine of ten, but about one magnetic run in fifty ended in another state."}, "notes": ["The hull is built from a list of measured and predicted phases of these elements, in the same method. Most of those were relaxed by a learned potential and then loosely by DFT, which in a few left the potential's cell as it was.", "The formation energy leaves out zero-point energy, which matters with so much hydrogen.", "The cohesive energy is relative to free atoms, and not to free molecules.", "An organic compound can lie far above the hull and still keep, since its bonds change only over high barriers.", "The groups are judged by their atoms' distances, and leave out bonds to metals.", "A label such as C1 counts that element's sites, in the structure's order.", "The formation energy is relative to graphite, H₂ molecules, N₂ molecules and Cl₂ molecules.", "Our list of phases has no other structure of this formula, so none was compared.", "In a crystal of molecules, the gap in r²SCAN+rVV10 was typically 35 to 45% narrower than by G₀W₀ in our tests."], "structure": {"cell": {"a": 7.415, "b": 10.594, "c": 6.897, "beta": 90.76}, "sites": [["C", "4e", 0.0429, 0.1463, 0.2502], ["C", "4e", 0.1012, 0.0252, 0.2949], ["C", "4e", 0.2713, 0.0174, 0.3801], ["C", "4e", 0.3016, 0.2276, 0.3621], ["H", "4e", 0.0186, 0.5574, 0.767], ["H", "4e", 0.3295, 0.5722, 0.9242], ["N", "4e", 0.1409, 0.2511, 0.782], ["N", "4e", 0.3742, 0.1192, 0.4141], ["Cl", "4e", 0.1691, 0.6692, 0.3501], ["Cl", "4e", 0.431, 0.139, 0.9062]], "relaxed_in": "r²SCAN+rVV10", "before_relaxation": {"source": "a measured one from the Crystallography Open Database", "space_group": "P2_1/c", "cell": {"a": 7.509, "b": 10.776, "c": 7.198, "beta": 92.92}, "sites": [["C", "4e", 0.0423, 0.148, 0.251], ["C", "4e", 0.1025, 0.0319, 0.2928], ["C", "4e", 0.2728, 0.0249, 0.3748], ["C", "4e", 0.2973, 0.2301, 0.3597], ["H", "4e", 0.0335, 0.5384, 0.7679], ["H", "4e", 0.3192, 0.5526, 0.9073], ["N", "4e", 0.1372, 0.2492, 0.7789], ["N", "4e", 0.3727, 0.1256, 0.4088], ["Cl", "4e", 0.1679, 0.6699, 0.351], ["Cl", "4e", 0.4232, 0.1381, 0.9025]]}}, "values": {"formation_energy_eV_per_atom": -0.039, "energy_above_hull_meV_per_atom": 240, "cohesive_energy_eV_per_atom": 4.81, "band_gap_eV": 3.91, "gap_is_direct": false, "least_direct_gap_eV": 3.93, "density_g_per_cm3": 1.83, "volume_Å3_per_atom": 13.54, "magnetic_order": "none", "covalent_groups_of_non_metals_per_formula_unit": {"C4H2Cl2N2": 1}, "dimensions_of_bonding": 0, "is_polar": false, "nearest_neighbours_Å": {"C–H": 1.08, "C–N": 1.32, "C–Cl": 1.73}, "neighbours": {"C1": "1 N at 1.32 Å, 1 C at 1.39 Å (N–C–C 124°) and 1 Cl at 1.73 Å", "C2": "1 H at 1.08 Å and 2 C at 1.39 Å (C–C–C 115°)", "C3": "1 H at 1.08 Å, 1 N at 1.34 Å and 1 C at 1.39 Å (N–C–C 123°)", "C4": "2 N at 1.32 and 1.33 Å (129° apart) and 1 Cl at 1.73 Å", "H1 and H2": "1 C at 1.08 Å", "N1 and N2": "2 C at 1.32 to 1.34 Å (115° apart)", "Cl1 and Cl2": "1 C at 1.73 Å"}, "lowest_mixture_of_other_formulas": [{"formula": "C", "share_of_atoms": 0.35}, {"formula": "NH4Cl", "space_group": "P-43m", "share_of_atoms": 0.3, "formation_energy_eV_per_atom": -0.706, "structure_is_from": "the Materials Project"}, {"formula": "C2Cl6", "space_group": "Pnma", "share_of_atoms": 0.2, "formation_energy_eV_per_atom": -0.301, "structure_is_from": "the Materials Project"}, {"formula": "N2", "space_group": "P4_2/mnm", "share_of_atoms": 0.15, "formation_energy_eV_per_atom": -0.047, "structure_is_from": "the Materials Project"}], "energy_above_that_mixture_meV_per_atom": 240}, "measured": ["Measured at 294 K: a = 7.509 Å, b = 10.776 Å, c = 7.198 Å and β = 92.92° (Chen et al., Acta Crystallographica E, 2009; COD 2222064). The relaxed volume is 6.9% smaller. In the measured cell, the relaxed fractional coordinates put every atom but H within 0.09 Å of its measured place, and every H within 0.26 Å. A measured place of H is often rough, above all where it was found with X-rays, which hardly see H and put it too near the atom that it is bonded to. One C atom's nearest C in the measured crystal lies at 1.36 Å, and in the relaxed one those two lie 1.39 Å apart. Either the calculation or the measurement may be at fault, since published coordinates are often much less sure than the cell.", "Measured: volume 14.54 Å³/atom (294 K, diffraction)."], "notes_on_the_results": {"notes": ["DFT reaches this structure both by itself and after a learned potential has taken the relaxation's first steps. No distortion of lower symmetry was looked for, except any that an order of spins or orbitals brings, so the crystal may be unstable against one.", "Its volume ends 7% smaller than in the measured structure from which it began. The calculation leaves out thermal and zero-point expansion.", "The strongest bonds, judged by their lengths, form separate C₄H₂N₂Cl₂ groups, and the shortest contact between those is H–N at 2.39 Å. Between atoms other than H it is C–N at 3.16 Å.", "The relaxed crystal is itself among the listed phases, and the Materials Project or the COD lists a sample in its space group.", "No moments survive from a start with parallel spins.", "The band gap is indirect, from a point near k = (0.2, 0, −0.38) to a point near k = (0.04, 0, 0.43). At their nearest, the two edges' k-points lie 0.21 Å⁻¹ apart. The least direct gap lies at a point near k = (0.08, 0, −0.33). Here k is in the reciprocal axes of the conventional cell."]}, "run_times": {"relaxation_and_ground_state": ["The learned potential PET-MAD, first guess at the structure, which DFT may not use (40 atoms): 20 s on 4 vCPUs (AMD EPYC).", "r²SCAN+rVV10 single point, 2 runs (40 atoms, 24 k-points, spin-polarised): 12 to 14 s each on 16 vCPUs (AMD EPYC).", "r²SCAN+rVV10 relaxation, 5 runs (40 atoms): from 12 s (24 k-points, 2 steps) to 30 s (24 k-points, 13 steps) on 16 vCPUs, summing to 90 s.", "r²SCAN+rVV10 single point with band energies, 3 runs (40 atoms, 24 k-points): from 11 s (bands at 30 k-points) to 17 s (bands at 58 k-points) on 16 vCPUs (AMD EPYC), summing to 41 s.", "Together these used 43 vCPU-minutes."]}}